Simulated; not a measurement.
{"formula": "CuMg2F6", "space_group": "P4_2/mnm", "property": "phonon spectrum", "method": {"name": "harmonic phonons by finite displacements in r²SCAN", "program": "Our DFT code for the forces and phonopy 4.13 for the interpolation, with our own scripts for the force constants and sums", "known_error": "In our tests of r²SCAN, 11 of 136 crystals with a measured structure had an imaginary mode, and in 7 crystals whose lowest mode was at 20i to 73i cm⁻¹, VASP's lay within 9 cm⁻¹ of it."}, "notes": ["Its magnetic state has less symmetry than its space group, as has any distortion that comes with it, which can split modes, and where it makes two kinds of one named point, the softer is listed.", "The LO–TO splitting is from Born charges and ε∞ found by perturbation theory in our DFT code with PBEsol+U, on the crystal as relaxed in PBEsol+U, with a U of 7 eV on Cu, so the longitudinal modes and the highest frequency are less sure than the rest.", "The optical frequencies at Γ are without the shift of the longitudinal modes.", "The zone's boundary is listed only where a wave doubles the cell.", "A negative frequency is an imaginary one.", "The remaining notes are on the crystal's structure and ground state.", "r²SCAN can choose the wrong magnetic order, or give one to a crystal that really has none."], "caution": "Some of these results are doubtful; see the notes after them.", "values": {"has_imaginary_modes": null, "highest_frequency_cm-1": 609, "optical_frequencies_at_gamma_cm-1": [77, 77, 78, 116, 116, 142, 170, 172, 184, 184, 200, 200, 207, 207, 212, 212, 242, 242, 252, 252, 253, 259, 283, 287, 300, 300, 328, 328, 346, 346, 350, 355, 373, 380, 380, 390, 394, 408, 408, 414, 426, 427, 480, 480, 491, 491, 495, 499, 511, 524, 560], "highest_longitudinal_frequency_at_gamma_cm-1": 609, "frequencies_at_zone_boundary_cm-1": {"Z": [-13, -13, 64, 64, 103, 103, 121, 121, 146, 146, 165, 165, 196, 196, 209, 209, 220, 220, 230, 230, 230, 230, 238, 238, 278, 278, 291, 291, 316, 316, 330, 330, 362, 362, 372, 372, 393, 393, 398, 398, 406, 406, 426, 426, 480, 480, 491, 491, 491, 491, 518, 518, 566, 566], "A": [28, 28, 85, 85, 117, 117, 134, 134, 166, 166, 170, 170, 184, 184, 186, 186, 192, 192, 212, 212, 213, 213, 250, 250, 278, 278, 298, 298, 303, 303, 342, 342, 364, 364, 388, 388, 402, 402, 406, 406, 407, 407, 411, 411, 481, 481, 494, 494, 496, 496, 501, 501, 512, 512], "M": [28, 28, 91, 91, 104, 104, 136, 136, 150, 150, 173, 173, 185, 185, 185, 185, 192, 192, 201, 201, 234, 234, 254, 254, 283, 283, 283, 283, 335, 335, 344, 344, 354, 354, 370, 370, 388, 388, 403, 403, 404, 404, 433, 433, 481, 481, 494, 494, 498, 498, 501, 501, 511, 511], "X": [90, 90, 121, 121, 130, 130, 148, 148, 155, 155, 162, 162, 191, 191, 201, 201, 204, 204, 243, 243, 244, 244, 254, 254, 270, 270, 289, 289, 305, 305, 321, 321, 335, 335, 342, 342, 367, 367, 392, 392, 404, 404, 430, 430, 449, 449, 472, 472, 509, 509, 548, 548, 588, 588], "R": [112, 112, 120, 120, 122, 122, 137, 137, 150, 150, 190, 190, 192, 192, 207, 207, 209, 209, 231, 231, 237, 237, 253, 253, 270, 270, 274, 274, 309, 309, 315, 315, 334, 334, 341, 341, 374, 374, 392, 392, 426, 426, 433, 433, 434, 434, 467, 467, 506, 506, 558, 558, 582, 582]}, "dispersion_cm-1": {"(ζ, 0, 0)": {"ζ = 0": [0, 0, 0, 77, 77, 78, 116, 116, 142, 170, 172, 184, 184, 200, 200, 207, 212, 212, 226, 242, 242, 253, 253, 259, 283, 285, 287, 300, 300, 328, 330, 346, 346, 350, 355, 373, 380, 380, 390, 394, 408, 414, 426, 427, 429, 480, 480, 491, 495, 499, 511, 524, 560, 609], "ζ = 1/4*": [39, 86, 95, 101, 110, 113, 116, 131, 133, 165, 170, 183, 184, 185, 202, 206, 213, 213, 219, 240, 248, 253, 259, 261, 263, 276, 285, 307, 317, 322, 325, 330, 336, 336, 355, 357, 373, 374, 383, 392, 393, 409, 422, 439, 441, 451, 481, 481, 503, 522, 537, 537, 556, 605], "ζ = 1/2": [90, 90, 121, 121, 130, 130, 148, 148, 155, 155, 162, 162, 191, 191, 201, 201, 204, 204, 243, 243, 244, 244, 254, 254, 270, 270, 289, 289, 305, 305, 321, 321, 335, 335, 342, 342, 367, 367, 392, 392, 404, 404, 430, 430, 449, 449, 472, 472, 509, 509, 548, 548, 588, 588]}, "(ζ, ζ, 0)": {"ζ = 0": [0, 0, 0, 77, 77, 78, 116, 116, 142, 170, 172, 184, 184, 200, 200, 207, 212, 212, 226, 242, 242, 253, 253, 259, 283, 285, 287, 300, 300, 328, 330, 346, 346, 350, 355, 373, 380, 380, 390, 394, 408, 414, 426, 427, 429, 480, 480, 491, 495, 499, 511, 524, 560, 609], "ζ = 1/4*": [67, 67, 72, 104, 121, 127, 131, 135, 145, 152, 167, 187, 192, 194, 196, 200, 201, 217, 220, 221, 232, 240, 250, 254, 274, 280, 284, 298, 306, 323, 323, 331, 344, 347, 356, 358, 373, 375, 386, 401, 406, 416, 418, 441, 459, 470, 481, 482, 492, 493, 526, 534, 552, 594], "ζ = 1/2": [28, 28, 91, 91, 104, 104, 136, 136, 150, 150, 173, 173, 185, 185, 185, 185, 192, 192, 201, 201, 234, 234, 254, 254, 283, 283, 283, 283, 335, 335, 344, 344, 354, 354, 370, 370, 388, 388, 403, 403, 404, 404, 433, 433, 481, 481, 494, 494, 498, 498, 501, 501, 511, 511]}, "(0, 0, ζ)": {"ζ = 0": [0, 0, 0, 77, 77, 78, 116, 116, 142, 170, 172, 184, 184, 200, 200, 207, 207, 212, 212, 242, 242, 252, 252, 253, 259, 287, 289, 300, 300, 328, 328, 346, 346, 350, 355, 380, 380, 390, 394, 408, 408, 414, 426, 427, 480, 480, 491, 491, 495, 499, 505, 524, 560, 566], "ζ = 1/4*": [-11, -11, 62, 70, 70, 85, 126, 130, 130, 164, 176, 176, 186, 199, 199, 209, 209, 220, 222, 222, 229, 243, 243, 268, 271, 285, 286, 296, 296, 328, 328, 336, 354, 354, 376, 377, 377, 391, 394, 407, 407, 410, 426, 427, 480, 480, 491, 491, 492, 494, 511, 522, 562, 566], "ζ = 1/2": [-13, -13, 64, 64, 103, 103, 121, 121, 146, 146, 165, 165, 196, 196, 209, 209, 220, 220, 230, 230, 230, 230, 238, 238, 278, 278, 291, 291, 316, 316, 330, 330, 362, 362, 372, 372, 393, 393, 398, 398, 406, 406, 426, 426, 480, 480, 491, 491, 491, 491, 518, 518, 566, 566]}}, "density_of_states": {"bin_width_cm-1": 40, "percent_of_modes": [0, 2, 6, 9, 10, 11, 9, 8, 9, 10, 7, 6, 6, 4, 2, 0], "percent_imaginary": "<0.1"}, "mean_frequency_cm-1": null, "zero_point_energy_meV_per_atom": null, "vibrational_entropy_J_per_K_mol_atoms": null, "isochoric_heat_capacity_J_per_K_mol_atoms": null}, "structure": {"cell": {"a": 4.581, "c": 9.387}, "sites": [["Cu", "2a", 0, 0, 0], ["Mg", "4e", 0, 0, 0.3317], ["F", "4f", 0.2982, 0.2982, 0], ["F", "8j", 0.2996, 0.2996, 0.3282]], "relaxed_in": "r²SCAN", "starting_structure": "a calculated one from the Alexandria database"}, "ground_state": {"method": "r²SCAN", "program": "our DFT code", "energy_above_hull_meV_per_atom": 25, "magnetic_order": "antiferromagnetic"}, "notes_on_the_results": {"notes": ["The force constants are from frozen waves at 8 distinct wavevectors, on a superlattice that is at least 9 Å across. One more wave was calculated, where the interpolation was imaginary.", "It isn't settled whether any mode is imaginary. The lowest calculated mode is 13i cm⁻¹ at Z. That mode's stiffness is within the calculation's noise of zero. It has 61% of its kinetic energy on F, 22% on Mg and 17% on Cu, and moves the atoms mostly perpendicular to c. F moves furthest.", "The sums over the modes don't count as values, since they need every mode to be real, which is in doubt. With every imaginary mode taken as a real one of the same size, the sums over the zone give a mean frequency of 300 cm⁻¹, a zero-point energy of 55.9 meV per atom, and at 298 K an entropy of 21.3 and a heat capacity of 20.6 J/(K·mol of atoms).", "The forces are those of its calculated antiferromagnetic order at 0 K.", "The dispersion's lines are in the reciprocal axes of the conventional cell, and run from Γ up to the wave that doubles the primitive cell. A point with * is interpolated, which is least sure for the lowest branches, and can make a real mode imaginary. At ζ = 0 the longitudinal modes have their shift for that direction. On a superlattice under 10 Å across, a low mode with * can be off by half or more, as one was in our test of HfVGe. The moments make some equivalent directions unlike. Each line is only one of those, and its indices don't say which. Here the interpolation may well make the lowest modes too soft.", "The remaining notes are on the crystal's structure and ground state.", "Learned potentials relaxed some other structures of this formula and put them higher, and DFT didn't calculate them, so one may still be lower.", "Without a U, the gap in r²SCAN of a compound with moments on an open d shell can be several times too narrow."]}, "run_times": {"this_property": ["Our DFT code, r²SCAN single point, 161 runs (spin-polarised): from 18 s (36 atoms, 64 k-points) to 1.8 min (108 atoms, 24 k-points) on 16 vCPUs, summing to 2.4 h.", "Our DFT code, PBEsol+U single point, 2 runs (36 atoms, 24 k-points, spin-polarised): 29 to 34 s each on 4 vCPUs (AMD EPYC).", "Our DFT code, PBEsol+U single point (36 atoms, 108 k-points, spin-polarised): 30 s on 16 vCPUs (AMD EPYC).", "Our DFT code, PBEsol+U search for the lowest filling of the orbitals (36 atoms, 8 k-points, spin-polarised, light settings): 2.0 min on 4 vCPUs (AMD EPYC).", "Our DFT code, PBEsol+U relaxation (36 atoms, 24 k-points, spin-polarised, 5 steps): 16 s on 16 vCPUs (AMD EPYC).", "Our DFT code, PBEsol+U single point with band energies, 2 runs (36 atoms, 108 k-points, spin-polarised): 41 s (bands at 29 k-points) and 51 s (bands at 53 k-points) on 16 vCPUs.", "Our DFT code, PBEsol+U DFPT permittivity and Born charges with their ground state (36 atoms, 24 k-points, further k-points of its own for the field's response, spin-polarised): 52 s on 16 vCPUs (AMD EPYC).", "phonopy, phonon spectrum and thermal properties from given force constants (18 atoms): 3 s on 4 vCPUs (AMD EPYC).", "phonopy, phonon density of states from given force constants (18 atoms): 2 s on 4 vCPUs (AMD EPYC).", "phonopy, phonon dispersion from given force constants (18 atoms): 2 s on 4 vCPUs (AMD EPYC).", "Together these used 40 vCPU-hours."]}}